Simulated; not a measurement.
{"formula": "Sb(CH3)(N3)2", "space_group": "P-1", "property": "orbital make-up of the electronic states", "method": {"name": "r²SCAN+rVV10, with Löwdin's projections of the states", "program": "our DFT code", "known_error": "In our tests on 61 crystals, our DFT code and VASP agreed within 0.05 eV on a centre and 1 point on a share nine times in ten, but another choice of orbitals often changes a share by 10 to 60% of itself, and typically moves a centre by 0.1 eV, or by 0.3 for an early metal's d and 0.7 for a metal's p."}, "notes": ["Our DFT code projects the states on free atoms' orbitals, made orthogonal by Löwdin's method, and our own script averages over energy, so counts and shares are approximate.", "A shell's centre is the mean energy of the middle 80% of its filled states, over all its element's atoms, and its marks are the means around their 10% and 90% points. Its count includes its share of the bonds, so a formally empty shell has one too.", "What a shell has below the lowest energy that is counted, as in the 2s bands of N, O and F, is left out, so its count can be short.", "Energies are from the valence-band top, and states are counted down to −12 eV, or −17 for Sb 5s. A shell may have gaps between its marks, so its centre is a mean and needn't be a level. Weight in a distant band can pull a mark far out, and the centre too.", "The shares of the highest filled and the lowest empty state are means over any states that are degenerate with them. Those within 0.3 eV can differ, since a flatter band nearby can outweigh that state.", "The rest of the states lies in shells that aren't named, such as most elements' outer s, or in no orbital, as between the atoms.", "These states are calculated without spin–orbit coupling, which would split Sb 5p.", "The remaining notes are on the crystal's structure and ground state.", "r²SCAN makes azides too stable beside N₂. So an azide can seem stable though the real one would release energy by giving off N₂.", "The gap in r²SCAN+rVV10 is typically 20 to 30% too narrow, by our tests."], "structure": {"cell": {"a": 5.63, "b": 6.852, "c": 7.811, "alpha": 100.3, "beta": 107.53, "gamma": 99.98}, "sites": [["Sb", "2i", 0.0482, 0.4596, 0.2583], ["C", "2i", 0.3412, 0.7148, 0.8553], ["N", "2i", 0.0423, 0.321, 0.9193], ["N", "2i", 0.0369, 0.8601, 0.1507], ["N", "2i", 0.0628, 0.3274, 0.5462], ["N", "2i", 0.1091, 0.0326, 0.2125], ["N", "2i", 0.2377, 0.2496, 0.6082], ["N", "2i", 0.4002, 0.173, 0.6614], ["H", "2i", 0.3692, 0.8339, 0.9772], ["H", "2i", 0.3845, 0.7837, 0.7495], ["H", "2i", 0.4662, 0.6133, 0.8944]], "relaxed_in": "r²SCAN+rVV10", "starting_structure": "a measured one from the Crystallography Open Database"}, "values": {"filled_shells": {"Sb 5s": {"electrons_per_atom": 1.7, "centre_eV": -7.24, "lower_mark_eV": -12.2, "upper_mark_eV": -1.0}, "Sb 5p": {"electrons_per_atom": 2.0, "centre_eV": -3.54, "lower_mark_eV": -8.8, "upper_mark_eV": -0.6}, "C 2p": {"electrons_per_atom": 3.6, "centre_eV": -4.27, "lower_mark_eV": -6.0, "upper_mark_eV": -1.7}, "N 2p": {"electrons_per_atom": 3.2, "centre_eV": -5.17, "lower_mark_eV": -8.4, "upper_mark_eV": -1.0}, "H 1s": {"electrons_per_atom": 0.6, "centre_eV": -4.76, "lower_mark_eV": -7.6, "upper_mark_eV": -3.7}}, "shares_within_0.3_eV_of_the_valence_band_top_percent": {"N 2p": 58, "Sb 5p": 18, "Sb 5s": 12, "C 2p": 9, "H 1s": 1, "the rest": 2}, "shares_within_0.3_eV_of_the_conduction_band_bottom_percent": {"N 2p": 57, "Sb 5p": 36, "H 1s": 1, "C 2p": 1, "the rest": 5}, "shares_of_the_highest_filled_state_percent": {"N 2p": 58, "Sb 5p": 18, "Sb 5s": 11, "C 2p": 10, "H 1s": 1, "the rest": 2}, "shares_of_the_lowest_empty_state_percent": {"N 2p": 57, "Sb 5p": 37, "H 1s": 1, "C 2p": 1, "the rest": 4}}, "ground_state": {"method": "r²SCAN+rVV10", "program": "our DFT code", "energy_above_hull_meV_per_atom": 461, "magnetic_order": "none"}, "notes_on_the_results": {"notes": ["The remaining notes are on the crystal's structure and ground state.", "Its volume ends 5% smaller than in the measured structure from which it began. The calculation leaves out thermal and zero-point expansion."]}, "run_times": {"this_property": ["Our DFT code, r²SCAN+rVV10 single point with density of states (22 atoms, 80 k-points, 792-point k-mesh for the density of states): 42 s on 16 vCPUs (AMD EPYC)."]}}